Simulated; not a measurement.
{"formula": "Zr6Ru5Cu", "space_group": "Immm", "property": "optical response and colour of a metal", "method": {"name": "r²SCAN", "program": "dft", "known_error": "In our tests on 21 metals, its reflectance near 633 nm missed the measured one by 4 percentage points in the median, but by 19 to 28 in copper, TiN and AuAl₂, and in an earlier test by 38 in VN."}, "notes": ["The spectrum is that of independent particles, without local fields or spin–orbit coupling. The free electrons' damping isn't calculated, but taken as 0.1 eV. The transitions between bands are smeared by 0.1 eV, and their lifetimes, which would smooth peaks and dips, are left out.", "A reflectance is a flat surface's at normal incidence, and the colour is that of its mirror reflection in daylight. They and ε are means over polarisations. The film is free-standing and has that mean ε, and the sunlight is AM1.5G. The sphere is far smaller than the wavelength, and a value for a range is a mean over photon energy. The dip is the lowest clear local minimum from 390 to 750 nm, and its place is only rough.", "The lowest plasmon is taken as the first energy at which ε₁ rises through zero with an ε₂ under 2, or under 5 if that zero is sharp. The strongest peak of energy loss can lie far higher. Over 8 eV ε₁ often grazes zero, so the plasmon can be many eV wide, and another zero could have counted. Its energy hasn't been tested against measurement."], "values": {"unscreened_plasma_energy_of_free_electrons_eV": 3.45, "least_unscreened_plasma_energy_over_polarisations_eV": 3.15, "polarisation_of_plasmon_and_onset": "along a", "lowest_plasmon_eV": 12.68, "interband_onset_eV": null, "reflectance_percent": {"450 nm": 47, "550 nm": 48, "633 nm": 52, "650 nm": 53}, "permittivity_at_633_nm": {"ε1": 2.5, "ε2": 21}, "dip_in_reflectance": {"wavelength_nm": 500, "reflectance_percent": 47}, "interband_ε2": {"0.5 eV": 52, "0.75 eV": 41, "1 eV": 42, "1.25 eV": 35, "1.5 eV": 24, "2 eV": 20, "3 eV": 19, "5 eV": 14}, "colour_CIELAB": {"L*": 75, "a*": 3, "b*": 1, "C*": 3}, "sunlight_absorbed_by_an_opaque_piece_percent": 44, "daylight_through_a_10_nm_film_percent": 25, "width_of_hyperbolic_range_eV": 0.0, "absorption_of_a_small_sphere_in_water_um2_per_um3": {"400 to 700 nm": 11, "700 to 1350 nm": 4.8}, "mean_interband_ε2_from_800_to_2500_nm": 38}, "structure": {"cell": {"a": 4.616, "b": 6.497, "c": 13.871}, "sites": [["Zr", "4g", 0, 0.2495, 0], ["Zr", "8l", 0, 0.2496, 0.333], ["Ru", "2b", 0, 0.5, 0.5], ["Ru", "4i", 0, 0, 0.1666], ["Ru", "4j", 0.5, 0, 0.3332], ["Cu", "2c", 0.5, 0.5, 0]], "relaxed_in": "r²SCAN", "starting_structure": "a calculated one from the Alexandria database"}, "ground_state": {"method": "r²SCAN", "program": "dft", "energy_above_hull_meV_per_atom": 22, "magnetic_order": "none"}, "notes_on_the_results": {"notes": ["The free electrons' plasma energy is 3.45 eV (3.7 along a, 3.5 along b and 3.2 along c). The plasmon is given for light polarised along a, where the crystal conducts best. That polarisation's ε₁ first rises through zero at 0.84 eV, but with an ε₂ of 43 that is too damped to count as a plasmon. The lowest zero that is sharp, or has little loss, is the plasmon at 12.68 eV.", "Up to 8 eV, the mean ε₂ of the transitions between bands has a local peak of 21 at 3.8 eV. For light polarised along a, the ε₂ of the transitions between bands is already over 1 at 0.3 eV, the lowest energy that is looked at, so no onset is given. A clear window, in which it stays under 1 just above the plasmon, is looked for only where the plasmon lies under 5 eV.", "At 633 nm, depending on the polarisation, it reflects 50% along a, 54% along b and 53% along c, a contrast of 4 points.", "The absorption of a small sphere of it in water has no strong, clear peak between 0.5 and 5 eV, but rises to 37 μm² per μm³ by 5 eV. The sphere's plasmon needs ε₁ near −3.5 and a small ε₂.", "From 1.08 eV to 1.66 eV, ε₁ is negative for one polarisation and positive for another, and that is the widest of several such stretches. But to count as hyperbolic it has to be larger in size than ε₂ in both, and no such range is 0.05 eV wide. Within that stretch it comes nearest at 1.56 eV, where ε is −2.9 + 21i along a, 3.3 + 26i along b and 0.71 + 23i along c."]}, "run_times": {"this_property": ["r²SCAN single point with independent-particle optics (12 atoms, 320 k-points, 160-point k-mesh for the optics, 204 bands, k·p interpolation between the k-points): 3.8 min on 4 vCPUs (AMD EPYC)."]}}